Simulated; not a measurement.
{"formula": "Li2Cr3(P2O7)2", "space_group": "P-1", "property": "magnetic ground state among collinear orders", "method": {"name": "r²SCAN+U (U = 1 eV on Cr)", "program": "dft", "known_error": "On oxides and halides with a U in our tests, it told rightly whether a magnet has a net moment or is an antiferromagnet in 158 of 184, missed measured ordered moments by 0.3 μB on average, and gave an order to 10 of 11 that really have none. Its competing phases and elements may have used any of our builds. Put on one zero, their energies agreed within 0.13 meV per atom in nine of ten, but about one magnetic run in fifty ended in another state."}, "notes": ["The moments are spins alone, and a site's is that within a sphere whose radius is about 0.4 of its atom's shortest bond.", "A label such as Cr1 counts that element's sites, in the structure's order.", "In our tests on oxides, the gap in r²SCAN with a U missed measured ones by 0.5 eV on average, and was about as often too wide as too narrow."], "caution": "Some of these results are doubtful; see the notes after them.", "values": {"magnetic_order": "antiferromagnetic", "kind_of_order_is_decided_in_this_method": true, "net_moment_μB_per_formula_unit": 0.0, "site_moments_μB": {"Cr1": [3.14, -3.14], "Cr2": [3.11, -3.11]}, "list_of_orders": [{"order": "the ground state's order (spins opposed in all of the Cr2–Cr2 pairs at 3.19 Å, all of the Cr1–Cr2 pairs at 3.65 Å, none of the Cr2–Cr2 pairs at 4.63 Å and all of the Cr1–Cr2 pairs at 5.11 Å)", "energy_meV_per_magnetic_atom": -7.4}, {"order": "spins opposed in all of the Cr2–Cr2 pairs at 3.19 Å, all of the Cr1–Cr2 pairs at 3.65 Å, all of the Cr2–Cr2 pairs at 4.63 Å and none of the Cr1–Cr2 pairs at 5.11 Å", "energy_meV_per_magnetic_atom": -7.3}, {"order": "spins opposed in all of the Cr2–Cr2 pairs at 3.19 Å, all of the Cr1–Cr2 pairs at 3.65 Å, none of the Cr2–Cr2 pairs at 4.63 Å and none of the Cr1–Cr2 pairs at 5.11 Å", "energy_meV_per_magnetic_atom": -7.1}, {"order": "parallel spins", "energy_meV_per_magnetic_atom": 0}]}, "structure": {"cell": {"a": 6.002, "b": 6.573, "c": 7.33, "alpha": 74.8, "beta": 77.31, "gamma": 71.27}, "sites": [["Li", "2i", 0.3804, 0.9687, 0.2993], ["Cr", "1a", 0, 0, 0], ["Cr", "2i", 0.2185, 0.4876, 0.3319], ["P", "2i", 0.1743, 0.7458, 0.6662], ["P", "2i", 0.3556, 0.3181, 0.9293], ["O", "2i", 0.0002, 0.0564, 0.2639], ["O", "2i", 0.0581, 0.6469, 0.5541], ["O", "2i", 0.2097, 0.5688, 0.8654], ["O", "2i", 0.2475, 0.1668, 0.8749], ["O", "2i", 0.344, 0.2868, 0.1432], ["O", "2i", 0.3927, 0.7099, 0.1799], ["O", "2i", 0.4087, 0.7744, 0.5567]], "relaxed_in": "r²SCAN+U (U = 1 eV on Cr)", "starting_structure": "a calculated one from the Materials Project"}, "ground_state": {"method": "r²SCAN+U", "program": "dft", "energy_above_hull_meV_per_atom": 58}, "notes_on_the_results": {"notes": ["By their coarse meshes of k-points, the list's energies can be several meV off.", "Spins are opposed in all of the Cr2–Cr2 pairs at 3.17 Å and in all of the Cr1–Cr2 pairs at 3.64 Å.", "This is the lowest state found from 17 collinear starts. The list's distances and energies, per Cr, are from rougher runs with fewer k-points, on the structure relaxed from parallel spins. With the two compared states relaxed and with the full k-points, this state lies 8.0 meV per Cr below parallel spins. The list leaves out further states, from −6.2 up.", "The electrons with a U may settle in several states, and this is the lowest that a search found in this cell."]}}